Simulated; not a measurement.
{"formula": "UMn4Al8", "space_group": "I4/mmm", "property": "Bader charges", "method": {"name": "r²SCAN, with Bader's analysis of the density", "program": "our DFT code", "known_error": "In our tests on over 100 crystals, our DFT code's and VASP's mean charges of an element differed by 0.01 e in the median, and by about 0.3 e at most, in perchlorates, where our DFT code's match a calculation with all the electrons."}, "notes": ["Sites are numbered by element in the order of the structure's list, and are given only where an element's atoms differ by 0.05 e or more.", "A Bader charge is not an oxidation state: in a salt it's usually smaller, and in an alloy it also counts how the atoms share the space.", "Our own script averages the atoms' charges, and gives any maximum of the density on a bond between two like atoms of a non-metal or metalloid to those atoms.", "Electrons between the atoms, as in an electride, count as an atom's unless the density has a maximum there.", "The values leave out spin–orbit coupling.", "The remaining notes are on the crystal's structure and ground state.", "A partly filled 5f shell has several states in r²SCAN, and a calculation can end in one that is up to 0.1 eV per atom above the lowest, with another gap and another ranking of the magnetic orders. In our tests, r²SCAN's volumes for metals with moments on uranium ran from 4% too small to 7% too large.", "DFT can miss strong correlation in the 5f bands of uranium, so the real states at the Fermi level may be quite different.", "r²SCAN can give a metal moments that are too large, or that the real one lacks, and can choose the wrong order."], "caution": "The crystal's structure or ground state is in some doubt; see the notes after the results.", "structure": {"cell": {"a": 8.833, "c": 5.192}, "sites": [["U", "2a", 0, 0, 0], ["Mn", "8f", 0.25, 0.25, 0.25], ["Al", "8i", 0.3432, 0, 0], ["Al", "8j", 0.2753, 0.5, 0]], "relaxed_in": "r²SCAN", "starting_structure": "a measured one from the Crystallography Open Database"}, "values": {"mean_charges_e": {"U": 1.14, "Mn": -0.97, "Al": 0.34}, "charges_of_unlike_sites_e": {"Al1": 0.28, "Al2": 0.4}, "mean_basin_volumes_Å3": {"U": 22.2, "Mn": 17.3, "Al": 13.9}}, "ground_state": {"method": "r²SCAN", "program": "our DFT code", "energy_above_hull_meV_per_atom": 0, "magnetic_order": "ferrimagnetic"}, "notes_on_the_results": {"notes": ["The remaining notes are on the crystal's structure and ground state.", "The ground state's moments on uranium are the spins alone, without the orbital moments that spin–orbit coupling brings. The real moments on uranium, and their order, may be quite different, and in many such metals they vanish."]}, "run_times": {"this_property": ["Our DFT code, r²SCAN single point with Bader charges (13 atoms, 500 k-points, spin-polarised): 39 s on 16 vCPUs (AMD EPYC)."]}}